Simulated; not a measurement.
{"formula": "Rb3Li2TiF9", "space_group": "P-3m1", "property": "Bader charges", "method": {"name": "r²SCAN, with Bader's analysis of the density", "program": "our DFT code", "known_error": "In our tests on over 100 crystals, our DFT code's and VASP's mean charges of an element differed by 0.01 e in the median, and by about 0.3 e at most, in perchlorates, where our DFT code's match a calculation with all the electrons."}, "notes": ["Sites are numbered by element in the order of the structure's list, and are given only where an element's atoms differ by 0.05 e or more.", "A Bader charge is not an oxidation state: in a salt it's usually smaller, and in an alloy it also counts how the atoms share the space.", "Our own script averages the atoms' charges, and gives any maximum of the density on a bond between two like atoms of a non-metal or metalloid to those atoms.", "The remaining notes are on the crystal's structure and ground state.", "The gap of a halide in r²SCAN is typically 25 to 35% too narrow, by our tests."], "structure": {"cell": {"a": 5.876, "c": 7.453}, "sites": [["Rb", "1a", 0, 0, 0], ["Rb", "2d", "1/3", "2/3", 0.3094], ["Li", "2d", "1/3", "2/3", 0.9035], ["Ti", "1b", 0, 0, 0.5], ["F", "3e", 0.5, 0, 0], ["F", "6i", 0.1506, 0.8494, 0.6447]], "relaxed_in": "r²SCAN", "starting_structure": "a calculated one from the Alexandria database"}, "values": {"mean_charges_e": {"Rb": 0.91, "Li": 0.92, "Ti": 2.52, "F": -0.79}, "charges_of_unlike_sites_e": {"F1": -0.89, "F2": -0.73}, "mean_basin_volumes_Å3": {"Rb": 23.4, "Li": 3.4, "Ti": 6.4, "F": 15.5}}, "ground_state": {"method": "r²SCAN", "program": "our DFT code", "energy_above_hull_meV_per_atom": 22, "magnetic_order": "none"}, "run_times": {"this_property": ["Our DFT code, r²SCAN single point with Bader charges (15 atoms, 240 k-points): 18 s on 4 vCPUs (Intel Xeon)."]}}